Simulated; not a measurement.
{"formula": "Ba3Sr5Ti8O24", "space_group": "P4/mmm", "property": "elastic stiffness", "method": {"name": "r²SCAN, from the stresses under small strains with the atoms relaxed, at 0 K", "program": "dft", "known_error": "In our tests of r²SCAN on semiconductors and insulators without moments, the bulk modulus was typically 6% from the measured one (167 crystals), and the shear modulus 4%, mostly too high (57)."}, "notes": ["The remaining notes are on the crystal's structure and ground state.", "The gap in r²SCAN is typically 20 to 30% too narrow, by our tests."], "caution": "Some of these results are doubtful; see the notes after them.", "values": {"bulk_modulus_GPa": null, "shear_modulus_GPa": null, "young_modulus_GPa": null, "poisson_ratio": null, "elastically_stable": null, "elastic_constants_GPa": null, "density_g_per_cm3": 5.49}, "structure": {"cell": {"a": 7.88, "c": 7.879}, "sites": [["Ba", "1a", 0, 0, 0], ["Ba", "2f", 0, 0.5, 0], ["Sr", "1b", 0, 0, 0.5], ["Sr", "1c", 0.5, 0.5, 0], ["Sr", "1d", 0.5, 0.5, 0.5], ["Sr", "2e", 0, 0.5, 0.5], ["Ti", "8r", 0.2513, 0.2513, 0.2538], ["O", "4j", 0.2534, 0.2534, 0], ["O", "4k", 0.2515, 0.2515, 0.5], ["O", "8s", 0.251, 0, 0.2575], ["O", "8t", 0.2528, 0.5, 0.2554]], "relaxed_in": "r²SCAN", "starting_structure": "a calculated one from the Materials Project"}, "ground_state": {"method": "r²SCAN", "program": "dft", "energy_above_hull_meV_per_atom": 5, "magnetic_order": "none"}, "notes_on_the_results": {"notes": ["Two cells with opposite strains lie on average 0.23 meV per atom lower than they would if their stress were linear in the strain, so the stresses give no reliable elastic constants. That happens where the structure is a shallow saddle at 0 K, so that a small strain of either sign tips its atoms off their places.", "A linear fit to the stresses all the same gives, in GPa, C₁₁ = 331, C₁₂ = 108, C₁₃ = 107, C₃₃ = 330, C₄₄ = 111, C₆₆ = 119 (atoms relaxed under strains of about 1%, x along a and y in the plane of a and b). Hill's mean of those gives a bulk modulus of 181 GPa and a shear modulus of 113 GPa. These numbers may be far off, and don't count as results."]}, "run_times": {"this_property": ["r²SCAN relaxation in a fixed cell for the elastic constants, 5 runs (40 atoms, 36 k-points): from 13 s (2 steps) to 64 s (8 steps) on 16 vCPUs, summing to 3.4 min."]}}